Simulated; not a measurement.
{"property": "core-level binding energies and their shifts (XPS)", "surface": "bare Ru(0001)", "species": "AlMe2Cl (chlorodimethylaluminium), after a reaction on the surface. It is split into CH3Al (bonded to the surface's Ru), CH3 (bonded to the surface's Ru) and Cl (bonded to the surface's Ru). Within the adsorbate 1 Al–C and 1 Al–Cl bonds opened.", "structure_from": "r²SCAN+rVV10 in our DFT code relaxed it, after a search with a learned potential. That search was for the whole adsorbate and met this product on the way, so other products may lie lower, and the barrier to it wasn't calculated. In that functional it lies at -3.21 eV from the clean slab and the free adsorbate.", "series": ["Core levels of the products of the adsorption of the methylaluminium chlorides on bare Ru(0001), changing the number of Cl", "Core levels of the products of the adsorption of compounds of Al on bare Ru(0001), changing the ligands", "Core levels of the products of the adsorption of AlMe2Cl on the close-packed faces of bare metals, changing the metal", "Core levels of the products of the adsorption of AlMe2Cl on the metals, nitrides and oxides that meet in selective deposition, changing the surface", "Core levels of the products of the adsorption of AlMe2Cl on Ru(0001), changing how the surface is ended"], "slab": "The slab was cut from the bulk crystal, with 4 atomic layers. The lowest 2 are held at the bulk's places. Here its cell has 64 Ru, Al, 2 C, 6 H and Cl in all, on 1.01 nm², which makes 0.99 of the added species per nm².", "definition": "A binding energy is the energy that takes one electron out of that atom's core shell, with the other electrons relaxed and the nuclei held, as in the main line of an X-ray photoelectron spectrum (XPS). It counts from the Fermi level. For a shift from a gas, the clean face's work function is added. A shift is this line less the other, so that a positive one is a higher binding energy. Its initial-state part is the change in the depth of the shell's Kohn–Sham level without a hole, and its final-state part is the rest, which is negative where the hole is better screened. Satellites, multiplets and vibrations are left out.", "method": "Plane-wave PAW DFT in VASP 6.6.1, in r²SCAN, RPBE and PBEsol, all on that one structure, with a cutoff of 450 eV, real-space projectors, Gaussian smearing of 0.15 eV, a shifted 3×3 mesh, and the Coulomb kernel cut off across the vacuum. The PAW files are Ru, Al_GW, C, H and Cl_GW. Each energy is the difference of two self-consistent total energies, with and without the hole (ΔSCF). The hole is spherical and has no spin, and the rest of the core is frozen. The runs have no spin. The electron goes to the Fermi level. Our own classical correction, for a charge and its mirror image with the calculated dipole, takes out the repulsion of the hole's periodic images. Charges are Bader's, from critic2, and count the hole's own. They're only a rough guide to a shift, since a hole makes its atom's basin swell, and the border between two atoms of one element moves easily. So a species' gain of Bader electrons overstates what the hole draws from the slab, most of all where its atom is bonded to the surface. A bond here is a distance within about 0.4 Å of the sum of two covalent radii. For H that is 0.3 Å, so a line's fragment may be named without an H that bridges to the surface.", "scale": "The calculation gives only differences, so each functional is made to match one measured line of each element, which no shift depends on: Al 2p3/2 at 72.7 eV from the Fermi level in aluminium (as given by Preobrajenski et al., 2021); Cl 2p3/2 at 207.39 eV in HCl gas (as given by Beach, 1985); C 1s at 290.84 eV in CH4 gas (as given by Wang and Chong, 2025); Ru 3d5/2 at 280 eV from the Fermi level in ruthenium (as given by the X-Ray Data Booklet).", "known_errors": "Our lab check was on faces of metals, clean and with atoms or small molecules. r²SCAN missed 19 measured shifts of the substrate's own top atoms by 0.07 eV on average, or 20% of their mean size (RPBE by 0.06 eV and PBEsol by 0.06 eV), and by 0.1 at most, and had the right sign in 15 of the 15 of 0.2 eV or more. It missed 34 binding energies by 0.20 eV on average, or 0.05% (RPBE by 0.26 eV and PBEsol by 0.27 eV), and by 0.7 at most. In a change of those from one species or surface to another it missed by 0.29 eV, or 23% of the changes' mean size. That met our own marks. It had no case like this one, with such a species on this sort of substrate, so these values' errors may be larger. The scale of Al is set in a metallic crystal, and carries over to other materials less well. On such scales r²SCAN's binding energies of gases were off from measurements by -0.1 to +0.1 eV for Sn, -1.2 to -0.3 eV for Ti, -1.1 to -0.3 eV for Cr, +0.3 to +0.4 eV for Fe and +0.2 to +0.9 eV for Co (at most 0.3%), and no other element was tested. A distance between such a line and another element's has that error too, and shifts between like compounds should be surer. On the molecules by which we chose the PAW files, r²SCAN's shifts differed on average from those of all-electron PySCF, whose whole core relaxes, by 0.15 eV for Al (6%; 6 molecules; 0.09 eV in the final-state part alone), 0.09 eV for Cl (3%; 7 molecules; 0.03 eV in the final-state part alone), 0.05 eV for C (1%; 10 molecules; 0.03 eV in the final-state part alone) and 0.34 eV for Ru (5%; 3 molecules; 0.07 eV in the final-state part alone). In tests on Al, Cu or Ru, a line moved by 0.02 eV on average and 0.07 at most with the holes twice as far apart, at the same coverage (6 holes, in PBEsol); by 0.01 eV on average and 0.02 at most with a finer k-mesh (6 holes, in PBEsol); by 0.04 eV on average and 0.14 at most with a cutoff of 600 eV and exact projectors (6 holes, in r²SCAN). At the top of a tall species the holes' distance moved one by 0.11 eV. No thicker slab of a metal was tested. No shift of a surface species from a free molecule was checked against measurements, and such a one also has the error of the face's vacuum level. The lines are for this coverage, and include the field of the species in the other cells. In three PBEsol tests outside metals, a quarter of the coverage moved a line by 0.14 to 0.37 eV, or 14 to 27% of the species' change to the vacuum level. A line also depends on its structure: bonds 0.02 Å shorter moved one molecule's Hf 4f by 0.22 eV.", "substrate": {"about": "Its own lines are of a hole in a supercell of 96 atoms of the bulk crystal, at the slab's calculated lattice. The scales' crystals have lattices of their own, so even a pure metal's line can differ a little from the one that sets its scale.", "binding_energy_eV": {"Ru 3d5/2": {"r²SCAN": 279.99, "RPBE": 280.0, "PBEsol": 279.99}}, "clean_face's_work_function_eV": {"r²SCAN": 5.05, "RPBE": 4.87, "PBEsol": 5.17}, "work_function_with_the_species_in_r²SCAN_eV": 4.5}, "lines": [{"line": "Al 2p3/2", "atom": "Al1", "which_is": "Al in CH3Al, bonded to C, and to 3 Ru of the surface", "atoms_like_it_with_itself": 1, "bond_lengths_ang": {"C": [1.95], "surface Ru": [2.51, 2.54, 2.61]}, "height_over_the_clean_face's_outermost_heavy_atom_ang": 2.0, "binding_energy_eV": {"r²SCAN": 72.16, "RPBE": 72.24, "PBEsol": 72.28}, "shifts": [{"from": "free AlMe2Cl's Al bonded to 2 C and Cl", "eV": {"r²SCAN": -3.24, "RPBE": -3.23, "PBEsol": -2.91}, "initial-state_part_in_r²SCAN_eV": 0.32, "final-state_part_in_r²SCAN_eV": -3.56}], "in_r²SCAN": {"bader_charge_without_and_with_the_hole_e": [1.77, 0.79], "species'_gain_of_bader_electrons_with_the_hole": 1.82, "correction_for_the_hole's_images_already_included_eV": 0.0}}, {"line": "Cl 2p3/2", "atom": "Cl2", "which_is": "Cl, bonded to 3 Ru of the surface", "atoms_like_it_with_itself": 1, "bond_lengths_ang": {"surface Ru": [2.47, 2.48, 2.49]}, "height_over_the_clean_face's_outermost_heavy_atom_ang": 1.9, "binding_energy_eV": {"r²SCAN": 198.89, "RPBE": 198.96, "PBEsol": 199.01}, "shifts": [{"from": "free AlMe2Cl's Cl bonded to Al", "eV": {"r²SCAN": -1.42, "RPBE": -1.46, "PBEsol": -1.18}, "initial-state_part_in_r²SCAN_eV": 2.07, "final-state_part_in_r²SCAN_eV": -3.49}], "in_r²SCAN": {"bader_charge_without_and_with_the_hole_e": [-0.48, -0.04], "species'_gain_of_bader_electrons_with_the_hole": 0.59, "correction_for_the_hole's_images_already_included_eV": -0.01}}, {"line": "C 1s", "atom": "C3", "which_is": "C in CH3, bonded to 3 H, and to 3 Ru of the surface", "atoms_like_it_with_itself": 1, "bond_lengths_ang": {"H": [1.11, 1.11, 1.12], "surface Ru": [2.29, 2.29, 2.29]}, "height_over_the_clean_face's_outermost_heavy_atom_ang": 1.7, "binding_energy_eV": {"r²SCAN": 284.11, "RPBE": 284.19, "PBEsol": 284.24}, "shifts": [{"from": "free AlMe2Cl's C bonded to 3 H and Al", "eV": {"r²SCAN": -0.75, "RPBE": -0.83, "PBEsol": -0.58}, "initial-state_part_in_r²SCAN_eV": 2.51, "final-state_part_in_r²SCAN_eV": -3.26}], "in_r²SCAN": {"bader_charge_without_and_with_the_hole_e": [-0.47, -1.19], "species'_gain_of_bader_electrons_with_the_hole": 0.7, "correction_for_the_hole's_images_already_included_eV": -0.01}}, {"line": "C 1s", "atom": "C4", "which_is": "C in CH3Al, bonded to 3 H and Al", "atoms_like_it_with_itself": 1, "bond_lengths_ang": {"H": [1.09, 1.09, 1.09], "Al": [1.95]}, "height_over_the_clean_face's_outermost_heavy_atom_ang": 4.0, "binding_energy_eV": {"r²SCAN": 283.39, "RPBE": 283.5, "PBEsol": 283.51}, "shifts": [{"from": "free AlMe2Cl's C bonded to 3 H and Al", "eV": {"r²SCAN": -1.46, "RPBE": -1.51, "PBEsol": -1.31}, "initial-state_part_in_r²SCAN_eV": 0.56, "final-state_part_in_r²SCAN_eV": -2.02}], "in_r²SCAN": {"bader_charge_without_and_with_the_hole_e": [-0.76, -1.37], "species'_gain_of_bader_electrons_with_the_hole": 0.81, "correction_for_the_hole's_images_already_included_eV": -0.19}}, {"line": "Ru 3d5/2", "atom": "Ru5", "which_is": "surface Ru bonded to 9 Ru, and to Cl of the species", "atoms_like_it_with_itself": 3, "bond_lengths_ang": {"Ru": "2.58 to 2.73", "species Cl": [2.49]}, "height_over_the_clean_face's_outermost_heavy_atom_ang": 0.0, "binding_energy_eV": {"r²SCAN": 279.75, "RPBE": 279.76, "PBEsol": 279.79}, "shifts": [{"from": "the substrate's own line", "eV": {"r²SCAN": -0.25, "RPBE": -0.23, "PBEsol": -0.21}, "initial-state_part_in_r²SCAN_eV": -0.19, "final-state_part_in_r²SCAN_eV": -0.06}], "in_r²SCAN": {"bader_charge_without_and_with_the_hole_e": [0.07, -0.2], "correction_for_the_hole's_images_already_included_eV": 0.0}}, {"line": "Ru 3d5/2", "atom": "Ru6", "which_is": "surface Ru bonded to 9 Ru, and to Al of the species", "atoms_like_it_with_itself": 3, "bond_lengths_ang": {"Ru": "2.58 to 2.77", "species Al": [2.51]}, "height_over_the_clean_face's_outermost_heavy_atom_ang": 0.0, "binding_energy_eV": {"r²SCAN": 279.6, "RPBE": 279.61, "PBEsol": 279.6}, "shifts": [{"from": "the substrate's own line", "eV": {"r²SCAN": -0.4, "RPBE": -0.39, "PBEsol": -0.39}, "initial-state_part_in_r²SCAN_eV": -0.37, "final-state_part_in_r²SCAN_eV": -0.03}], "in_r²SCAN": {"bader_charge_without_and_with_the_hole_e": [-0.46, -0.67], "range_of_the_like_atoms'_initial-state_shifts_from_this_one_eV": [-0.04, 0.02], "correction_for_the_hole's_images_already_included_eV": 0.0}}, {"line": "Ru 3d5/2", "atom": "Ru7", "which_is": "surface Ru bonded to 9 Ru, and to C of the species", "atoms_like_it_with_itself": 3, "bond_lengths_ang": {"Ru": "2.58 to 2.74", "species C": [2.29]}, "height_over_the_clean_face's_outermost_heavy_atom_ang": 0.0, "binding_energy_eV": {"r²SCAN": 279.78, "RPBE": 279.79, "PBEsol": 279.81}, "shifts": [{"from": "the substrate's own line", "eV": {"r²SCAN": -0.21, "RPBE": -0.2, "PBEsol": -0.18}, "initial-state_part_in_r²SCAN_eV": -0.16, "final-state_part_in_r²SCAN_eV": -0.05}], "in_r²SCAN": {"bader_charge_without_and_with_the_hole_e": [0.07, -0.21], "correction_for_the_hole's_images_already_included_eV": 0.0}}], "agreement_of_the_functionals": {"shifts_whose_sign_they_agree_on": 7, "shifts_whose_sign_they_disagree_on": 0, "their_mean_span": "0.16 eV, or 15% of the shifts' mean size"}, "clean_face's_top_atoms'_binding_energies_in_r²SCAN_eV": ["Ru bonded to 9 Ru, 0.0 Å deep: 279.65", "Ru bonded to 12 Ru, 2.0 Å deep: 280.16"], "structure": {"about": "In Å, with z along the outward normal. The atoms with lines are numbered, and the rest of the species and the slab's nearest atoms follow.", "cell_ang": [[10.788, 0.0, 0.0], [-5.394, 9.343, 0.0], [0.0, 0.0, 21.0]], "atoms": ["Al1 0.00 0.00 0.00", "Cl2 0.04 -4.80 -0.08", "C3 4.07 -2.46 -0.30", "C4 0.04 -0.05 1.95", "Ru5 -1.32 -4.02 -2.01", "Ru6 -1.36 0.66 -2.01", "Ru7 4.09 -4.00 -1.99", "H -0.47 -0.95 2.32", "H -0.47 0.82 2.37", "H 1.06 -0.06 2.32", "H 3.19 -1.96 0.16", "H 4.97 -1.96 0.14", "H 4.08 -3.50 0.11", "Ru 5.40 -1.69 -1.99", "Ru 2.75 -1.69 -1.99", "Ru 1.35 -4.03 -2.02", "Ru 0.03 -6.36 -2.01", "Ru 1.41 0.67 -2.01", "Ru -2.68 -3.24 -4.06", "Ru -2.68 1.44 -4.09", "Ru 5.43 -3.25 -4.06", "Ru -1.32 -5.58 -4.07", "Ru 2.73 -3.24 -4.06", "Ru 0.03 -3.24 -4.08", "Ru -1.31 -0.92 -4.07", "Ru 4.07 -5.58 -4.07", "Ru 0.04 1.43 -4.07", "Ru 0.02 -1.67 -2.00", "Ru -2.64 2.96 -2.03", "Ru -4.00 0.64 -2.03", "Ru -2.66 -1.67 -2.02", "Ru -4.00 -4.04 -2.02", "Ru 0.03 2.97 -2.01", "Ru -2.70 -6.37 -2.02", "Ru 4.06 0.67 -2.02"]}, "run_times": ["the ground state of a slab in VASP, in PBEsol and then RPBE and then r²SCAN (74 atoms): 1,449 s on 16 vCPUs (AMD EPYC).", "a core hole of a slab in VASP, in PBEsol and then RPBE and then r²SCAN, 7 runs (74 atoms): 1,236 to 2,255 s each on 16 vCPUs (AMD EPYC, Intel Xeon)."]}